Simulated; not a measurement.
{"formula": "Ca2CoReO6", "space_group": "P2_1/c", "property": "magnetic ordering temperature, exchange couplings and magnons", "method": {"name": "r²SCAN linear response, with a classical Monte Carlo", "program": "The DFT code and UppASD 6.0.2"}, "notes": ["The spins are turned slightly, with all the electrons free to relax, and the energy is mapped on E = −Σ J e·e over pairs of unit vectors, so a positive J favours parallel spins.", "In a ferrimagnet the Curie–Weiss temperature describes only the susceptibility far above the transition, and says little about the transition itself.", "The response leaves out the U with which the crystal was relaxed.", "The Curie–Weiss temperature is much rougher than an ordering temperature, and can have the wrong sign where couplings compete.", "A coupling's neighbours are the number of such pairs that an atom of its first site has, on average.", "The values leave out spin–orbit coupling.", "The remaining notes are on the crystal's structure and ground state.", "The magnetic orders were compared without spin–orbit coupling, which is strong on Re, and can change which is lowest.", "r²SCAN+U can choose the wrong magnetic order, or give one to a crystal that really has none."], "caution": "Some of these results are doubtful; see the notes after them.", "values": {"curie_temperature_K": 166, "mean_field_temperature_K": 243, "curie_weiss_temperature_K": -182, "model_keeps_the_order": true, "magnon_bandwidth_meV": 209, "spin_wave_stiffness_meV_Å2": 222, "exchange_stiffness_pJ_per_m": 1.5, "mean_spins_with_what_they_induce_μB": {"Co": 2.83, "Re": 0.83}, "chief_couplings": [{"pair": "Co–Re", "distance_Å": 3.85, "neighbours": 2, "spins": "opposed", "J_meV": -13.6}, {"pair": "Co–Re", "distance_Å": 3.88, "neighbours": 2, "spins": "opposed", "J_meV": -11.9}, {"pair": "Co–Re", "distance_Å": 3.88, "neighbours": 2, "spins": "opposed", "J_meV": -3.6}, {"pair": "Re–Re", "distance_Å": 5.46, "neighbours": 4, "spins": "parallel", "J_meV": 1.7}, {"pair": "Re–Re", "distance_Å": 5.46, "neighbours": 4, "spins": "parallel", "J_meV": 1.1}, {"pair": "Re–Re", "distance_Å": 5.61, "neighbours": 2, "spins": "parallel", "J_meV": 2.2}, {"pair": "Co–Co", "distance_Å": 7.69, "neighbours": 2, "spins": "parallel", "J_meV": -2.0}, {"pair": "Co–Co", "distance_Å": 7.75, "neighbours": 4, "spins": "parallel", "J_meV": -3.0}]}, "measured": ["Measured: Curie temperature 130 K (double perovskite)."], "structure": {"cell": {"a": 5.348, "b": 5.614, "c": 9.379, "beta": 124.89}, "sites": [["Ca", "4e", 0.2372, 0.0585, 0.7494], ["Co", "2a", 0, 0, 0], ["Re", "2d", 0.5, 0, 0.5], ["O", "4e", 0.1729, 0.1859, 0.4581], ["O", "4e", 0.2601, 0.7125, 0.4469], ["O", "4e", 0.3497, 0.0337, 0.2577]], "relaxed_in": "r²SCAN+U (U = 2.3 eV on Co)", "starting_structure": "a calculated one from the Open Quantum Materials Database"}, "ground_state": {"method": "r²SCAN+U", "program": "dft", "energy_above_hull_meV_per_atom": 0, "magnetic_order": "ferrimagnetic"}, "notes_on_the_results": {"notes": ["In this calculation it is an insulator, with a gap of 0.16 eV. That is judged on a k-mesh, between whose points so narrow a gap may close.", "All of one atom's couplings add up to: Co +40.6, Re +78.9 meV. In such a sum each counts as positive where it favours this order. The model fades them out between 7 and 14 Å, and each sum is of the faded ones, though the chief couplings are given whole. In the model, parallel spins lie 59 meV per spin above this order, with the structure held.", "In the model this order is stable against every small turn, so no spiral, canting or other order lies lower.", "The magnons are from linear spin-wave theory without anisotropy. Their stiffness is the geometric mean of three principal values that run from 110 to 470 meV Å². The highest magnons lie above this calculation's gap of about 0.16 eV, though the theory assumes that they lie far below the electrons' own excitations. So their bandwidth may be far too high.", "The response is on a k-mesh of 108 points, with a smearing of 0.05 eV. The DFT code warned that this smearing is too wide for a gap on that mesh, so the couplings may be far from those at 0 K.", "With the same couplings, quantum spins that all had one S would have mean-field and Curie–Weiss temperatures (S + 1)/S times as large as these classical ones. But the model's moments differ in size, and if the real spins do too, no such factor holds.", "The remaining notes are on the crystal's structure and ground state.", "The lowest calculated mixture of competing phases rests on the fitted energy of Co, with which that metal's compounds are usually off by 0.1 eV for each of its atoms, and seldom by over 0.3. Alloys and other metal-rich compounds of Co are left out in r²SCAN+U, and one of them might lower the mixture.", "The crystal has moments on Re, which has no U, and in our tests on such compounds so narrow a gap in r²SCAN+U was typically a seventh of HSE06's."]}, "run_times": {"this_property": ["r²SCAN single point (20 atoms, 72 k-points, spin-polarised, light settings): 24 s on 16 vCPUs (AMD EPYC).", "r²SCAN single point with exchange couplings (20 atoms, 108 k-points, spin-polarised): 2.2 min on 16 vCPUs (Intel Xeon).", "UppASD, classical Heisenberg Monte Carlo temperature scan with the model's ground state and spin waves (4 spins and 396 couplings per cell, supercells of some thousands of spins): 4.2 min on 2 vCPUs (AMD EPYC).", "Together these used 49 vCPU-minutes."]}}